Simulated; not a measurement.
{"formula": "NaMnI3", "space_group": "P2_1/m", "property": "effective masses", "method": {"name": "r²SCAN+U+rVV10 without spin–orbit coupling or phonons, as the bare bands' conductivity masses, averaged over each edge's carriers at 300 K", "program": "The DFT code and BoltzTraP2 26.3.1"}, "notes": ["A carrier's mass is the harmonic mean over directions.", "The distance to the next band is the least at one k-point, among the states within 0.1 eV of the edge.", "Spin–orbit coupling on its heavy atoms can change the masses markedly.", "The moments are held in their order, which a real crystal may have lost at 300 K. Another order, even of nearly the same energy, can halve or double a heavy mass.", "Values are capped at 50 mₑ. A heavier mass is only rough, and the interpolation's noise can make it far too light.", "These masses can depend strongly on the U, and with the same U two codes differed by a quarter in one of our tests. Real carriers in such a crystal may hop as small polarons, which are left out.", "The remaining notes are on the crystal's structure and ground state.", "In our tests on five chlorides and bromides, the gap in r²SCAN with a U was up to 1.5 eV too narrow.", "With spin–orbit coupling a gap in r²SCAN+U+rVV10 is usually too narrow, so it needn't be nearer the real one than the gap without.", "r²SCAN+U+rVV10 can choose the wrong magnetic order, or give one to a crystal that really has none."], "caution": "Some of these results are doubtful; see the notes after them.", "values": {"electron_mass_mₑ": 1.6, "electron_masses_by_direction_mₑ": {"along b": 0.54, "along [101]": "over 50", "at 20° from [10−1]": "over 50"}, "electron_density_of_states_mass_mₑ": 3.6, "effective_density_of_conduction_states_at_300_K_per_cm3": 1.7e+20, "distance_to_the_next_conduction_band_of_its_spin_eV": 0.17, "hole_mass_mₑ": 4.2, "hole_masses_by_direction_mₑ": {"along b": 1.8, "at 12° from [101]": 10, "at 8° from [10−1]": 22}, "hole_density_of_states_mass_mₑ": 8.8, "effective_density_of_valence_states_at_300_K_per_cm3": 6.5e+20, "distance_to_the_next_valence_band_of_its_spin_eV": 0.0}, "structure": {"cell": {"a": 7.603, "b": 4.278, "c": 10.696, "beta": 103.07}, "sites": [["Na", "2e", 0.2209, 0.25, 0.479], ["Mn", "2e", 0.3585, 0.25, 0.8424], ["I", "2e", -0.0007, 0.25, 0.6939], ["I", "2e", 0.5348, 0.25, 0.3256], ["I", "2e", 0.7262, 0.25, 0.9945]], "relaxed_in": "r²SCAN+U+rVV10 (U = 1.7 eV on Mn)", "starting_structure": "a calculated one from the Alexandria database"}, "ground_state": {"method": "r²SCAN+U+rVV10", "program": "dft", "energy_above_hull_meV_per_atom": 40, "magnetic_order": "antiferromagnetic"}, "notes_on_the_results": {"notes": ["Electrons: 0.54 mₑ along b, 230 along [101] and 1400 at 20° from [10−1], with a harmonic mean of 1.62. Their density-of-states mass, with all bands and valleys, is 3.61 mₑ. At the edge's own wavevector, the next band of its spin lies 0.23 eV higher. Among the states within 0.1 eV of the edge, that vertical distance falls to about 0.17 eV.", "The magnetic cell is twice as large as the crystal's primitive cell. That folds the bands, so the next band can be the same one, brought from another wavevector.", "The remaining notes are on the crystal's structure and ground state.", "The ground state's band edges weren't searched for again with spin–orbit coupling, so its gap with that may be too wide."], "on_the_method": {"known_error": "We have no test on magnets or on bands as narrow as its holes', whose masses depend strongly on the functional and the U, and whose real carriers often hop as small polarons."}}, "run_times": {"this_property": ["r²SCAN+U+rVV10 single point with band energies, 7 runs (20 atoms, 60 k-points, spin-polarised): from 9 s (bands at 1 k-point) to 3.9 min (bands at 320 k-points) on 16 vCPUs, summing to 14 min.", "BoltzTraP2, band interpolation and Boltzmann transport (20 atoms, 32 bands, 573 irreducible k-points): 24 s on 4 vCPUs (Intel Xeon).", "Together these used 3.7 vCPU-hours."]}}